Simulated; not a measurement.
{"formula": "Y5Si3", "space_group": "P6_3/mcm", "property": "Bader charges", "method": {"name": "r²SCAN, with Bader's analysis of the density", "program": "our DFT code", "known_error": "In our tests on over 100 crystals, our DFT code's and VASP's mean charges of an element differed by 0.01 e in the median, and by about 0.3 e at most, in perchlorates, where our DFT code's match a calculation with all the electrons."}, "notes": ["Sites are numbered by element in the order of the structure's list, and are given only where an element's atoms differ by 0.05 e or more.", "A Bader charge is not an oxidation state: in a salt it's usually smaller, and in an alloy it also counts how the atoms share the space.", "Our own script averages the atoms' charges, and gives any maximum of the density on a bond between two like atoms of a non-metal or metalloid to those atoms.", "Electrons between the atoms, as in an electride, count as an atom's unless the density has a maximum there."], "caution": "The crystal's structure or ground state is in some doubt; see the notes after the results.", "structure": {"cell": {"a": 8.455, "c": 6.401}, "sites": [["Y", "4d", "1/3", "2/3", 0], ["Y", "6g", 0.2435, 0, 0.25], ["Si", "6g", 0.6062, 0, 0.25]], "relaxed_in": "r²SCAN", "starting_structure": "a calculated one from the Materials Project"}, "values": {"mean_charges_e": {"Y": 1.45, "Si": -2.29}, "charges_of_unlike_sites_e": {"Y1": 1.51, "Y2": 1.42}, "mean_basin_volumes_Å3": {"Y": 18.2, "Si": 34.3}, "electrons_outside_the_atoms_per_formula_unit": 0.4}, "ground_state": {"method": "r²SCAN", "program": "our DFT code", "energy_above_hull_meV_per_atom": 0, "magnetic_order": "none"}, "notes_on_the_results": {"notes": ["The density has maxima away from the nuclei, whose 0.40 electrons per formula unit belong to no atom.", "The basins leave out 2% of the cell, where the density is under 0.001 electrons per bohr³ or belongs to no atom.", "The remaining notes are on the crystal's structure and ground state.", "Learned potentials relaxed some other structures of this formula and put them higher, and DFT didn't calculate them, so one may still be lower."]}, "run_times": {"this_property": ["Our DFT code, r²SCAN single point with Bader charges (16 atoms, 288 k-points): 23 s on 4 vCPUs (AMD EPYC)."]}}